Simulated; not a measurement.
{"step": "RuCp2* → Ru(cyclo[CCHCHCHCH])(Cp)* + H*", "covered_by": "O*, 8 in the cell, or 5.0 a nm²", "abbreviations": {"Cp": "cyclopentadienyl, C5H5"}, "face": "Ru(0001)", "about": "Part of a network of reactions for the thermal atomic layer deposition of Ru on itself. The slab was cut from the crystal at rev-vdW-DF2's lattice (a = 2.711, c = 4.276 Å), and is 6.4 Å thick, with its lowest 50% of atoms held. In rev-vdW-DF2's tests of this slab with Cl, CO and an adatom, a finer k-mesh than the energies' moved an energy of adsorption by up to 0.01 eV (0.5%), a wider cell (where the site was the same) by 0.01 eV (0.6%), and more held layers by 0.07 eV (3.3%), where the percentages are of those energies' mean size.", "method": "Plane-wave PAW DFT in our DFT code. rev-vdW-DF2 made the structures and vibrations, from starts that learned potentials proposed, and r²SCAN+rVV10, optB88-vdW and RPBE are single points on those structures. optB88-vdW is close kin to rev-vdW-DF2, so their agreement shows little. RPBE has no dispersion, so it binds large fragments too weakly, to the slab and to each other. A star marks what is adsorbed. Energies are electronic, with no zero-point energy unless they say so. PET-MAD ran with D3 dispersion. The slab is Ru100, with its lowest 50 atoms held, in a cell of 1.59 nm² by 27.5 Å, with a dipole correction. Its k-mesh is 2×2 shifted for structures and 3×3 shifted for energies, which are extrapolated from a Gaussian smearing of 0.2 eV. Each energy had a search for lower electronic states. rev-vdW-DF2's also tested for a magnet, and the other methods have spin only where it found one. In a bond or a structure the slab's atoms are marked (s) and the layer's (l), and z is from the slab's highest atom under the layer alone. Atoms count as bonded within 1.22 times the sum of their covalent radii plus 0.1 Å, and hollows of different stacking aren't told apart. Wavenumbers are with the slab held still, so by the reduced mass the stretch of a bond to one of its atoms is too low, by up to about half where that atom is much the lighter. The layer is held still too, so the stretch of a heavy atom's bond to one of its light atoms can be several times too low. The layer's copies are spectators, and whatever the equation names is added to them. Every structure has that same count, which stay whole on the slab but are arranged anew, and its energy is taken against the layer alone, as its own search arranged it, which needn't be the lowest way. What is added can squeeze the spectators into the rest of a small cell, which can cost more than on a wide face at this coverage. Only a metal atom that is added, bare or in a complex, may bond to spectators, and not if one of its ligands is their like. Any other bond to one counts as another species, and so as another step. Whether such a layer would form, or last at a process's temperature, isn't tested here. Each reactant and product is at its lowest found, in a cell of its own with the whole layer. But RuCp2* was sought by landing the free molecule, so a lower form may lie behind a barrier. A path may pass through such a form, and the values still count from the given one.", "the_layer_alone_in_rev-vdW-DF2": {"copies_by_their_bonds": {"O to 3 Ru": 8}}, "search": "The learned potential PET-MAD began 18 scans and 40 guesses with the bonds half made, tried tops in 64 further arrangements of the spectators, and refined the lowest. DFT tried 3 of its lowest paths, and a lower one may exist. Moves between sites, of the spectators too, are taken to be faster than the step.", "known_errors": ["Against 15 barriers of small molecules on Ru, Rh, Ir and NiAl, derived from measurements (three are those of functionals that match molecular beams, one of them RPBE), the mean absolute error was 0.41 eV (46% of the mean size) in rev-vdW-DF2, 0.50 (55%) in r²SCAN+rVV10, 0.35 (39%) in optB88-vdW and 0.16 (18%) in RPBE. On average rev-vdW-DF2 put the 7 from the gas 0.56 eV (77%) too low, the 5 splittings on the surface 0.29 eV (31%) too low and the 3 recombinations 0.28 eV (22%) too high. In rev-vdW-DF2, 29 differences between them of over 0.2 eV (0.87 on average) were 58% off, and 86% had the right sign. So rev-vdW-DF2 missed our pass mark (0.2 eV and 25%, with differences under 50% off and 85% right in sign). RPBE met it. Trends between faces are barely tested. No measured case had a halogen, a precursor or a large ligand, or was on Mo or a silicide.", "In all 26 whole reactions that were checked against tabulated enthalpies (of metal halides, carbonyls and RuO₄), all four methods put the way from the gaseous precursor to the film too far uphill, by a mean 1.6 to 1.9 eV a molecule (47% to 57% of the mean size). Their spread doesn't show this error, and how it's shared among the steps is unknown.", "That check is of clean faces. Among spectators only two values were checked, water's binding among O on Ru and CO's barrier to burning among O on Rh (with 0.44 of a layer, against the measured 0.5), and the mean absolute error was 0.18 eV (20% of the mean size) in rev-vdW-DF2, 0.33 (37%) in r²SCAN+rVV10, 0.18 (21%) in optB88-vdW and 0.27 (30%) in RPBE. These are too few for a pass.", "A lower arrangement may exist. A fragment that is no step's reactant has seldom had such a start.", "Of 161 random states and tops on covered faces, a search twice as long from another seed found one lower by over 0.1 eV for 29 (18%), by 1.12 eV at most, and only a higher one for 25. It found one for 1 of the 2 that had none.", "In 14 random cases with no spin in the narrower cells, VASP's r²SCAN+rVV10 gave the saddles' heights over their two ends within 0.008 eV of this program's on average (1.0% of their mean size), and 0.04 eV at worst."], "outcome": "The top is a saddle that was converged on DFT's forces, with a negative curvature along its mode. DFT relaxations from its two sides gave the structures before and after it. Those could stop at 0.05 eV/Å, so either may be a shelf and no true minimum.", "top_above_the_reactants_eV": {"covered": {"rev-vdW-DF2": 0.29, "r²SCAN+rVV10": 0.31, "optB88-vdW": 0.45, "RPBE": 0.6, "range": "0.31 eV, 75% of their mean size (0.16 eV without RPBE)"}, "clean": {"rev-vdW-DF2": 0.27, "r²SCAN+rVV10": 0.28, "optB88-vdW": 0.31, "RPBE": 0.23}}, "top_above_the_free_molecule_eV": {"covered": {"rev-vdW-DF2": -0.72, "r²SCAN+rVV10": -0.98, "optB88-vdW": -0.64, "RPBE": 1.04, "range": "2.02 eV, 239% of their mean size (0.34 eV without RPBE)", "signs": "differ, but only by RPBE's"}, "clean": {"rev-vdW-DF2": -0.85, "r²SCAN+rVV10": -1.15, "optB88-vdW": -0.76, "RPBE": 0.75}}, "rise_of_the_top_from_the_clean_face_eV": {"rev-vdW-DF2": 0.13, "r²SCAN+rVV10": 0.18, "optB88-vdW": 0.11, "RPBE": 0.28, "range": "0.17 eV, 97% of their mean size (0.07 eV without RPBE)", "signs": "agree"}, "rates": {"about": "By transition-state theory, at kT/h over the highest in free energy of the top and the two sides, with no tunnelling, diffusion or count of equivalent paths. Where two fragments meet, a constant is per site, and is to be multiplied by both coverages. The adsorbate's atoms vibrate harmonically on a rigid slab, with imaginary modes and those under 50 cm⁻¹ raised to that, which understates the entropy of what is loosely bound. They leave out the layer's own vibrations and the entropy of its arrangements. The products apart have no energy here, so no rise to them is counted.", "°C": [200, 300, 400], "forward": {"rev-vdW-DF2_zero_point_change_to_the_top_eV": -0.18, "rev-vdW-DF2_prefactor_over_the_top_at_300_°C_per_s": "1.4e+12", "log10_rate_constant_per_s": {"rev-vdW-DF2": [10.9, 11.2, 11.4], "r²SCAN+rVV10": [10.7, 11.0, 11.3], "optB88-vdW": [9.2, 9.8, 10.2], "RPBE": [7.6, 8.4, 9.0], "range": [3.3, 2.8, 2.4], "range_without_RPBE": [1.7, 1.4, 1.2]}}, "from_the_gas": {"about": "Of an ideal gas that is trapped at every collision, and then either leaves or takes this step, on 15 sites a nm². It assumes a free way to where the path begins, which may be a ready hole in the layer, so the real chance may be orders of magnitude lower.", "collisions_per_site_and_s_at_10_Pa": [5300.0, 4800.0, 4500.0], "log10_chance_per_collision_if_the_way_in_is_free": {"rev-vdW-DF2": [0.0, 0.0, 0.0], "r²SCAN+rVV10": [0.0, 0.0, 0.0], "optB88-vdW": [0.0, 0.0, 0.0], "RPBE": [-13.8, -12.0, -10.6], "range": [13.8, 12.0, 10.6], "range_without_RPBE": [0.0, 0.0, 0.0]}}}, "in_rev-vdW-DF2": {"apart": {"RuCp2*": "C to 1 Ru"}, "along_the_path": {"before": {"eV_against_the_top_on_the_structures_mesh": -0.21, "parting_C6–H7_Å": 1.16, "bonded": "C to 1 Ru (×2); C to 2 Ru; H to 1 Ru"}, "top": {"eV_against_the_top_on_the_structures_mesh": 0.0, "parting_C6–H7_Å": 1.56, "bonded": "C to 1 Ru (×2); C to 3 Ru; H to 1 Ru"}, "after": {"eV_against_the_top_on_the_structures_mesh": -0.6, "parting_C6–H7_Å": 2.9, "bonded": "C to 1 Ru (×2); C to 3 Ru; H to 3 Ru"}}, "at_the_top": {"bonds_to_the_slab_Å": {"C4–Ru(s)": [2.47], "C6–Ru(s)": [2.08, 2.42, 2.46], "H7–Ru(s)": [1.68], "C8–Ru(s)": [2.4]}, "own_bonds_Å": {"Ru1–C2": 2.21, "Ru1–C4": 2.19, "C2–C4": 1.44, "Ru1–C6": 2.2, "C4–C6": 1.49, "Ru1–C8": 2.18, "C6–C8": 1.5, "Ru1–C10": 2.21, "C2–C10": 1.42, "C8–C10": 1.44, "Ru1–C12": 2.19, "Ru1–C14": 2.18, "C12–C14": 1.43, "Ru1–C16": 2.19, "C14–C16": 1.43, "Ru1–C18": 2.19, "C16–C18": 1.43, "Ru1–C20": 2.19, "C12–C20": 1.43, "C18–C20": 1.43}, "bader_charge_e": 0.02, "bader_charges_e": {"Ru1": 0.65, "C2": -0.09, "C4": -0.2, "C6": -0.32, "C8": -0.22, "C10": -0.07, "C12": -0.1, "C14": -0.1, "C16": -0.1, "C18": -0.1, "C20": -0.1}, "work_function_eV": {"the_layer_alone": 5.69, "with_it": 4.5}, "wavenumbers_cm-1": "797i 33 36 44 73 76 143 151 199 207 329 371 400 406 428 436 486 517 545 588 596 739 754 781 784 805 816 818 818 829 839 861 883 899 926 990 994 1006 1041 1044 1046 1048 1058 1100 1227 1244 1280 1342 1344 1349 1378 1399 1401 1677 3082 3093 3120 3129 3136 3136 3147 3149 3155", "to_the_nearest_spectators_Å": ["H9–O(l) 2.29", "H19–O(l) 2.65", "H21–O(l) 3.03"], "structure_Å": "Ru1 0.00 0.00 3.80; C2 -2.12 -0.34 3.28; H3 -2.97 -0.11 3.91; C4 -1.52 0.56 2.33; H5 -1.73 1.63 2.28; C6 -0.40 -0.14 1.64; H7 0.94 0.66 1.61; C8 -0.37 -1.50 2.26; H9 0.45 -2.21 2.19; C10 -1.42 -1.58 3.23; H11 -1.66 -2.47 3.82; C12 0.39 1.46 5.38; H13 -0.31 2.24 5.67; C14 0.46 0.14 5.92; H15 -0.18 -0.27 6.70; C16 1.52 -0.56 5.26; H17 1.83 -1.59 5.45; C18 2.11 0.33 4.30; H19 2.91 0.09 3.62; C20 1.41 1.58 4.38; H21 1.60 2.45 3.76; Ru(s) -2.02 0.54 -0.09; Ru(s) -0.64 -1.79 -0.11; Ru(s) 0.66 0.50 -0.04; O(l) 2.05 -3.47 1.14; O(l) 3.38 -0.93 1.21; O(l) 0.72 3.66 1.12"}}, "notes": ["In RPBE the reactant lies above the free molecule at this structure, so barriers and rates from that state mean little there."], "doubts": ["The barrier to getting through the layer from the gas has no estimate here, and may be what limits this step."], "run_times": ["a search for a fragment's layers with the learned potential PET-MAD (137 atoms): 3,325 s on 16 vCPUs (AMD EPYC).", "anneals by molecular dynamics, and relaxations with a learned potential, and not DFT (108 atoms): 91 s on one shared H100.", "relaxations with a learned potential, and not DFT (108 atoms): 1 s on one shared H100.", "rev-vdW-DF2 relaxation of a slab in our DFT code, 4 runs (108 atoms): 76 to 169 s each on 16 vCPUs (AMD EPYC).", "rev-vdW-DF2 single point on a slab in our DFT code, with a search for lower electronic states, 4 runs (108 to 129 atoms): 48 to 1,145 s each on 16 vCPUs (AMD EPYC).", "a search for a fragment's poses with the learned potential PET-MAD (121 atoms): 428 s on 16 vCPUs (AMD EPYC).", "a search for a step's saddles with the learned potential PET-MAD, 2 runs (121 to 129 atoms): 692 to 1,082 s each on 16 vCPUs (AMD EPYC).", "a search for a fragment's poses among spectators with the learned potential PET-MAD (129 atoms): 305 s on 16 vCPUs (AMD EPYC).", "rev-vdW-DF2 search for a saddle and its ends in our DFT code, with the learned potential PET-MAD choosing the steps (129 atoms): 2,549 s on 16 vCPUs (AMD EPYC).", "r²SCAN+rVV10 single point on a slab in our DFT code, with a search for lower electronic states, 2 runs (108 to 129 atoms): 284 to 396 s each on 16 vCPUs (AMD EPYC).", "optB88-vdW single point on a slab in our DFT code, with a search for lower electronic states, 2 runs (108 to 129 atoms): 93 to 128 s each on 16 vCPUs (AMD EPYC).", "RPBE single point on a slab in our DFT code, with a search for lower electronic states, 2 runs (108 to 129 atoms): 75 to 93 s each on 16 vCPUs (AMD EPYC).", "rev-vdW-DF2 force constants of an adsorbate by finite differences in our DFT code, 4 runs (129 atoms): 915 to 1,603 s each on 16 vCPUs (AMD EPYC)."]}